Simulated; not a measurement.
{"formula": "K2HgBr2Cl2", "space_group": "Pbam", "property": "electric field gradients and quadrupole couplings", "method": {"name": "r²SCAN+rVV10", "program": "dft", "known_error": "These runs use's own PAW data, which differ from the ground state's."}, "notes": ["The gradients are for atoms at rest. Vzz is the tensor's principal value of largest size. A coupling is the size of eQVzz/h, for the isotope's tabulated quadrupole moment Q (Stone, IAEA, INDC(NDS)-0833, 2021).", "Spin–orbit coupling is left out, which can move the gradients at and beside Hg. In our tests it moved some heavy elements' by next to nothing, and Bi's in Bi₂Se₃ by over half.", "We haven't compared a gradient at Hg with measurement, so the known error doesn't cover it.", "The remaining notes are on the crystal's structure and ground state.", "The gap of a halide in r²SCAN+rVV10 is typically 25 to 35% too narrow, by our tests."], "values": {"sites": {"K": {"Vzz_1e21_V_per_m2": -0.9, "asymmetry": 0.0, "isotope": "39K", "quadrupole_coupling_size_MHz": 1.31, "highest_NQR_line_MHz": 0.657}, "Hg": {"Vzz_1e21_V_per_m2": -17.4, "asymmetry": 0.28, "Vzz_axis": "towards a neighbouring Cl", "isotope": "201Hg", "quadrupole_coupling_size_MHz": 163, "highest_NQR_line_MHz": 82.6}, "Br": {"Vzz_1e21_V_per_m2": -13.6, "asymmetry": 0.41, "isotope": "79Br", "quadrupole_coupling_size_MHz": 102, "highest_NQR_line_MHz": 52.2}, "Cl": {"Vzz_1e21_V_per_m2": 11.2, "asymmetry": 0.06, "isotope": "35Cl", "quadrupole_coupling_size_MHz": 22.1, "highest_NQR_line_MHz": 11.0}}}, "structure": {"cell": {"a": 7.89, "b": 12.45, "c": 4.296}, "sites": [["K", "4g", 0.0985, 0.3119, 0], ["Hg", "2b", 0, 0, 0.5], ["Br", "4g", 0.2346, 0.055, 0], ["Cl", "4h", 0.1165, 0.8069, 0.5]], "relaxed_in": "r²SCAN+rVV10", "starting_structure": "a calculated one, made by putting other elements into a structure from the Materials Project or the Crystallography Open Database and relaxing it with the learned potential PET-OMat"}, "ground_state": {"method": "r²SCAN+rVV10", "program": "dft", "energy_above_hull_meV_per_atom": 2, "magnetic_order": "none"}, "run_times": {"this_property": ["r²SCAN+rVV10 single point with electric field gradients (14 atoms, 135 k-points): 32 s on 4 vCPUs (Intel Xeon)."]}}